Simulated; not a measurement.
{"formula": "CaSeO3", "space_group": "P2_1/c", "property": "orbital make-up of the electronic states", "method": {"name": "r²SCAN, with Löwdin's projections of the states", "program": "our DFT code", "known_error": "In our tests on 61 crystals, our DFT code and VASP agreed within 0.05 eV on a centre and 1 point on a share nine times in ten, but another choice of orbitals often changes a share by 10 to 60% of itself, and typically moves a centre by 0.1 eV, or by 0.3 for an early metal's d and 0.7 for a metal's p."}, "notes": ["Our DFT code projects the states on free atoms' orbitals, made orthogonal by Löwdin's method, and our own script averages over energy, so counts and shares are approximate.", "A shell's centre is the mean energy of the middle 80% of its filled states, over all its element's atoms, and its marks are the means around their 10% and 90% points. Its count includes its share of the bonds, so a formally empty shell has one too.", "What a shell has below the lowest energy that is counted, as in the 2s bands of N, O and F, is left out, so its count can be short.", "Energies are from the valence-band top, and states are counted down to −12 eV. A shell may have gaps between its marks, so its centre is a mean and needn't be a level. Weight in a distant band can pull a mark far out, and the centre too.", "The shares of the highest filled and the lowest empty state are means over any states that are degenerate with them. Those within 0.3 eV can differ, since a flatter band nearby can outweigh that state.", "The rest of the states lies in shells that aren't named, such as most elements' outer s, or in no orbital, as between the atoms. Most metals' empty p shells aren't projected on, so their neighbours' counts and shares take in part of that weight.", "The empty d shell of Ca is projected on for the shares, and not for the counts.", "The d shell of Ca is wide enough to take in part of the neighbours' states, so its weight in the filled states can be too high.", "These states are calculated without spin–orbit coupling, which would split Se 4p.", "The remaining notes are on the crystal's structure and ground state.", "The gap in r²SCAN is typically 20 to 30% too narrow, by our tests."], "caution": "The crystal's structure or ground state is in some doubt; see the notes after the results.", "values": {"filled_shells": {"Se 4p": {"electrons_per_atom": 2.1, "centre_eV": -4.79, "lower_mark_eV": -6.1, "upper_mark_eV": -1.2}, "O 2p": {"electrons_per_atom": 5.0, "centre_eV": -2.54, "lower_mark_eV": -5.7, "upper_mark_eV": -0.8}}, "shares_within_0.3_eV_of_the_valence_band_top_percent": {"O 2p": 73, "Se 4p": 11, "Ca 3d": 3, "the rest": 13}, "shares_within_0.3_eV_of_the_conduction_band_bottom_percent": {"Se 4p": 45, "O 2p": 20, "Ca 3d": 14, "the rest": 21}, "shares_of_the_highest_filled_state_percent": {"O 2p": 73, "Se 4p": 11, "Ca 3d": 3, "the rest": 12}, "shares_of_the_lowest_empty_state_percent": {"Se 4p": 50, "O 2p": 19, "Ca 3d": 9, "the rest": 22}}, "structure": {"cell": {"a": 6.399, "b": 6.795, "c": 8.186, "beta": 127.24}, "sites": [["Ca", "4e", 0.1501, 0.1283, 0.3755], ["Se", "4e", 0.3549, 0.6625, 0.5978], ["O", "4e", 0.086, 0.6853, 0.981], ["O", "4e", 0.2109, 0.028, 0.9309], ["O", "4e", 0.397, 0.5841, 0.813]], "relaxed_in": "r²SCAN", "starting_structure": "a calculated one from the Materials Project"}, "ground_state": {"method": "r²SCAN", "program": "our DFT code", "energy_above_hull_meV_per_atom": 0, "magnetic_order": "none"}, "notes_on_the_results": {"notes": ["The remaining notes are on the crystal's structure and ground state.", "Learned potentials relaxed some other structures of this formula and put them higher, and DFT didn't calculate them, so one may still be lower."]}, "run_times": {"this_property": ["Our DFT code, r²SCAN single point with density of states, 2 runs (20 atoms, 4×4×4 k-mesh, 648-point k-mesh for the density of states): 40 to 56 s each on 16 vCPUs (AMD EPYC).", "Of these, the runs added for the analysis of the shells used 11 vCPU-minutes.", "Of these, the runs added for the analysis of the band edges used 15 vCPU-minutes."]}}